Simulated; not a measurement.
{"formula": "NiSbS", "space_group": "P2_1/c", "property": "Mössbauer parameters", "of": {"nucleus": "121Sb"}, "method": {"name": "r²SCAN", "program": "dft", "known_error": "In our tests its isomer shifts missed 16 measured ones by 0.5 mm/s on average, and its quadrupole couplings missed 83 measured ones of various elements, three of them Sb's, by 10% in the median."}, "notes": ["The parameters are for atoms at rest. Velocities are for the γ ray of 37.13 keV. The coupling is eQVzz, for the ground level's tabulated quadrupole moment Q of −543 mb (Stone, IAEA, INDC(NDS)-0833, 2021).", "The hyperfine field rests on the calculated magnetic order, leaves out its orbital and dipolar parts, and isn't given as a value. At Sb in Pd₂MnSb it was 15% too large (Phys. Rev. C 13, OSTI 7362589).", "The isomer shift is against InSb, from the density at the nucleus by a straight line that is fitted to the measured shifts of 16 sites. In our tests that line put InSb itself at +0.47 mm/s, and not at zero. How well it ranks similar crystals hasn't been tested.", "Spin–orbit coupling is left out, which can move the gradients at and beside Sb. In our tests it moved some heavy elements' by next to nothing, and Bi's in Bi₂Se₃ by over half.", "The gradients are those of the magnetic state, whose order, uneven filling of the orbitals or slight distortion can give a site a gradient or an asymmetry that the structure's symmetry forbids."], "caution": "The crystal's structure or ground state is in some doubt; see the notes after the results.", "structure": {"cell": {"a": 6.14, "b": 5.907, "c": 6.206, "beta": 105.59}, "sites": [["Ni", "4e", 0.2248, 0.0163, 0.2375], ["Sb", "4e", 0.351, 0.6253, 0.145], ["S", "4e", 0.1421, 0.1289, 0.8544]], "relaxed_in": "r²SCAN", "starting_structure": "a calculated one from the Alexandria database"}, "values": {"sites": {"Sb": {"isomer_shift_mm_per_s": -2.18, "quadrupole_coupling_mm_per_s": -12.65, "Vzz_1e21_V_per_m2": 28.8, "asymmetry": 0.36, "Vzz_axis": "towards a neighbouring S", "contact_hyperfine_field_T": null}}}, "ground_state": {"method": "r²SCAN", "program": "dft", "energy_above_hull_meV_per_atom": 20, "magnetic_order": "antiferromagnetic", "kind_of_order_is_decided_in_this_method": false}, "notes_on_the_results": {"notes": ["At Sb the calculation gives a contact hyperfine field of size 26.7 T.", "By Löwdin's projections, Sb's valence shell holds 1.78 s and 3.09 p electrons, of which the p orbital along the axis of Vzz holds 0.82 electrons, and the two across it 1.14 each on average. These counts move charge from anions to cations, so they compare only between sites with like neighbours, and to about 0.03 electron. In our tests such counts followed large changes of a gradient, but not always those of about 10%. In a few test crystals an s electron was worth about −19 mm/s of shift, and a p electron +1.", "The remaining notes are on the crystal's structure and ground state.", "The crystal lies 20 meV per atom above another structure of this formula, a measured one (COD 9012259) in space group P2_13.", "The magnetic order is undecided, since the lowest states are too close to rank with confidence. Only some starts reach its moments, and DFT often gives such a metal moments that the real one lacks, so this one's may not be real."]}, "run_times": {"this_property": ["r²SCAN single point with electric field gradients, 2 runs (12 atoms, spin-polarised): 62 s (432 k-points) and 5.8 min (840 k-points) on 16 vCPUs.", "r²SCAN single point (12 atoms, 432 k-points, spin-polarised): 75 s on 16 vCPUs (AMD EPYC).", "Together these used 2.2 vCPU-hours."]}}